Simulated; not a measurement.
{"reaction": "[Sb(OH)₃] + C₁₀H₁₆N₂O₈ ⇌ [Sb(C₁₀H₁₃N₂O₈)] + 3 H₂O", "what": "Exchange of hydroxide, oxide or water for C₁₀H₁₆N₂O₈, to give Sb(III) with 1 × ethylenediaminetetraacetate, at a net charge of 0", "ligand": {"name": "ethylenediaminetetraacetate", "as_a_neutral_molecule": "C₁₀H₁₆N₂O₈", "SMILES_without_its_movable_protons,_and_with_its_donors_numbered": "[O-:3]C(=[O:7])C[N:1](CC([O-:4])=[O:8])CC[N:2](CC([O-:5])=[O:9])CC([O-:6])=[O:10]"}, "about": "An equilibrium in water at 25 °C and infinite dilution, of the sort that decides what wet etches, cleans and polishes dissolve and keep in solution. A complex here has one central atom, and is given in its lowest form found, with whatever number of bound waters that has. Ions and ligands are crossed to fill series, so many of these species would really precipitate, polymerise or react further, or form too slowly to be seen, and none of that is considered.", "series": ["Exchange of hydroxide, oxide or water for C₁₀H₁₆N₂O₈, to give M(III) with 1 × ethylenediaminetetraacetate, at a net charge of 0", "Exchange of hydroxide, oxide or water for L, with a charge of 0, to give Sb(III) with 1 × L, at a net charge of 0", "Exchange of hydroxide, oxide or water for C₁₀H₁₆N₂O₈, to give Sb(III) with n × ethylenediaminetetraacetate, at a net charge of 0", "Exchange of hydroxide, oxide or water for C₁₀H₁₆N₂O₈, to give Sb(III) with 1 × ethylenediaminetetraacetate, at a net charge of q"], "method": {"solvent": "There are two models of the water, both inside a continuum. The fuller one gives each solute 12 explicit outer waters, beyond any that are bound to its centre. The other has no outer waters. The continuum has no hydrogen bonds, and hydrates small or highly charged ions too weakly, so without outer waters a reaction that neutralises charge is often too favourable by many powers of ten.", "structures": "The learned potential OrbMol-v2, with a cheap continuum and corrections from DFT, searched the number of bound waters, the donors, the protons' places, the shape and the conformation. The lowest forms were then relaxed in B3LYP-D4 by PySCF, in C-PCM water with SMD's radii, with def2-SVP on H to F, def2-TZVP on heavier atoms (less the main groups' f functions), and diffuse functions on N, chalcogens and halogens. They were ranked by their free energy in ωB97M-V, the main method, less 8 kJ/mol for each bound water, which is our estimate of its gain from outer waters. The lowest was given outer waters, as were any close second and any likely form with one or two more bound waters, which may last only among outer ones. The lowest of those was then taken, by that method and the potential's vibrations, or by DFT's own where those were in doubt. It's used in every method. The model with no outer waters uses the form from which that cluster was begun, which needn't be its own lowest. Except under its clusters, a species is described below as it is with no outer waters.", "outer_waters": "The learned potential searched about 250 arrangements of the outer waters on that form, and B3LYP-D4 relaxed the whole of the likeliest cluster in which the solute keeps its protons and ligands. Its vibrations are from one-sided differences of DFT's forces, less the potential's estimate of their anharmonic error. A solute X has the chemical potential of X(H₂O)₁₂, less that of (H₂O)₁₂ at a twelfth of the liquid's concentration. One minimum so stands for the liquid's many arrangements. Bound waters may come off as it relaxes, which leaves more than 12 outer ones, and those further ones are subtracted at water's own chemical potential. The solute's conformation isn't searched again among the waters, so it may keep an inner hydrogen bond that they would really open. A free ligand, or an ion with only water's ligands, usually has the mean of two or three independent searches. Any CCSD(T) value with outer waters is ωB97M-V's, plus what CCSD(T) changes in the reaction without them, in which each proton is for this counted as H₃O⁺ less H₂O. There is none if a species has another form among the waters.", "free_energies": "All methods share the terms for nuclear motion: a rigid rotor with B3LYP-D4's unscaled harmonic vibrations, from differences of its forces, with Grimme's free-rotor entropy for modes under about 100 cm⁻¹. Small imaginary wavenumbers, which waters' nearly free turns often give, count as real. The terms include the spin's multiplicity and the symmetry number, which for a complex and its clusters is that of its donors on the nearest ideal polyhedron, halved if it's chiral and its ligand isn't. A linear complex has the whole molecule's, if that is larger. Other forms, conformers and orbital degeneracy aren't counted. Solutes are at 1 mol/L, and water is the pure liquid.", "open_forms": "Where one of the free ligand's lowest forms was closed by a hydrogen bond from an acidic OH, its open conformers were searched too, and the lowest was also given outer waters, unless it lay far higher.", "energies": "Final energies are single points by PySCF, in the def2-TZVPD basis with density fitting, in SMD's continuum of water at 25 °C, with SMD18's radii for Br and I and at least 2 Å for each metal. Elements past Kr have def2's scalar-relativistic core potentials, and there is no other relativity, no spin–orbit coupling and no counterpoise correction. The second continuum is C-PCM, with 1.2 times the van der Waals radii (1.32 Å for H, and at least 2.4 Å for metals) and no surface tensions. The values in a vacuum are on the same structures. There most ions with two or more negative charges don't bind their last electrons, which only the basis holds in.", "water": "With outer waters, a water molecule's chemical potential is the step from (H₂O)₁₂ to (H₂O)₁₃, by the means of about 16 searches of each. Without them, it's that of one molecule in the continuum, at 55.34 mol/L.", "properties": "Charges, spins and Wiberg's bond orders are of ωB97M-V's orbitals in SMD, in intrinsic atomic orbitals that are built on the free atoms' Hartree–Fock orbitals. The frontier levels are that calculation's too, where the lowest empty one is often a diffuse state, and the dipole is about the centre of mass.", "tests": "Of 464 species that were searched again with twice the starts, 13 came out over 14 kJ/mol lower with outer waters, which is 2.5 powers of ten in a constant, and 13 as much higher. The largest fall was 25 kJ/mol. Of 925 searches of outer waters on ions that had several, 1 ended over 25 kJ/mol above their middle one, or the lower of two. Such a stray is left out, but wouldn't be noticed in a complex with a ligand, which nearly always has only one. In 189 reactions with no outer waters, ωB97M-V/def2-QZVPPD was 2.9 kJ/mol from the main method on average (4.2% of their free energies' mean size). In 189 reactions with no outer waters, ωB97M-V by Psi4 was 0.9 kJ/mol from the main method on average (1.3% of their free energies' mean size).", "runs": "The runs below include those on rival forms, whose warnings needn't apply to the forms that are used."}, "results": [{"model": "with 12 outer waters", "equation": "[Sb(OH)₃] + C₁₀H₁₆N₂O₈ ⇌ [Sb(C₁₀H₁₃N₂O₈)] + 3 H₂O", "known_error": "We found too few measured constants of this sort to check it. As a rough guide, this is the check of our binding constants. Against 553 binding constants that were measured, or follow from measured constants, ωB97M-V's values with 12 outer waters were 2.5 powers of ten off on average (50% of their mean size), with a mean error of +1.8.", "scatter": "Independent searches of one solute's outer waters scatter by about 6 kJ/mol, which here is a standard deviation of about 1.4 in the value.", "log₁₀ K of exchange": {"ωB97M-V": 6.7, "PBE0-D3(BJ)": 8.4, "r²SCAN-D4": 5.3}, "agreement": "The 3 methods agree in sign, and span 3.1, or 46% of ωB97M-V's value. They share the structures and the model of the water, whose errors aren't in that spread."}, {"model": "with no outer waters", "equation": "[Sb(OH)₃] + C₁₀H₁₆N₂O₈ ⇌ [Sb(C₁₀H₁₃N₂O₈)] + 3 H₂O", "known_error": "We found too few measured constants of this sort to check it. As a rough guide, this is the check of our binding constants. Against 553 binding constants that were measured, or follow from measured constants, ωB97M-V's values with no outer waters were 9.3 powers of ten off on average (185% of their mean size), with a mean error of +9.3.", "log₁₀ K of exchange": {"ωB97M-V": 12.9, "PBE0-D3(BJ)": 14.5, "r²SCAN-D4": 12.0, "LC-ωPBE-D3(BJ)": 14.4}, "agreement": "The 4 methods agree in sign, and span 2.5, or 19% of ωB97M-V's value. They share the structures and the model of the water, whose errors aren't in that spread.", "in_another_continuum": {"ωB97M-V in C-PCM": 17.6}}], "free_energy's_parts_kJ_per_mol": {"ωB97M-V energy in a vacuum": -134.3, "ωB97M-V SMD solvation": 102.6, "B3LYP-D4 nuclear motion, with spin and symmetry": -41.8, "total with no outer waters": -73.6, "ωB97M-V change to the model with outer waters": 35.6, "total with 12 outer waters": -38.1}, "species": [{"species": "[Sb(OH)₃]", "spin": "singlet", "coordination_number": 3, "shape": "trigonal pyramidal", "bonds_to_the_centre": [{"donor": "OH", "B3LYP-D4_lengths_Å": [2.009, 2.013, 2.023], "ωB97M-V_bond_orders": [0.71, 0.71, 0.69]}], "ωB97M-V_charges_e": {"Sb": 1.64, "OH, on average": -0.55}, "most_positive_proton": {"on": "O", "ωB97M-V_charge_e": 0.399, "B3LYP-D4_bond_length_Å": 0.972}, "ωB97M-V_levels_eV": {"highest filled": -9.893, "lowest empty": 0.822}, "ωB97M-V_dipole_D": 8.41, "ωB97M-V_SMD_solvation_energy_kJ_per_mol": -112.7, "B3LYP-D4_zero_point_energy_kJ_per_mol": 98.9, "B3LYP-D4_symmetric_stretch_of_the_bonds_to_the_centre_cm⁻¹": 568, "symmetry_number": 3, "searched": {"relaxations by the learned potential": 264, "constitutions ranked by DFT": 8, "forms that DFT began to relax": 7}, "other_forms": [{"form": "[Sb(OH)₃(H₂O)]", "spin": "singlet", "shape": "seesaw", "donors": {"OH": 3, "H₂O": 1}, "free_energy_above_it_with_no_outer_waters_kJ_per_mol": {"ωB97M-V": 10.8, "PBE0-D3(BJ)": 11.5, "r²SCAN-D4": 9.5, "LC-ωPBE-D3(BJ)": 12.9}}], "forms_compared_with_outer_waters": {"about": "Each is from its own search, and as DFT left it. Their free energies are by ωB97M-V and the learned potential's vibrations, and are unsure by about 10 kJ/mol. ", "forms": [{"form": "[Sb(OH)₃]", "spin": "singlet", "shape": "trigonal pyramidal", "donors": {"OH": 3}, "free_energy_kJ_per_mol": 0}, {"form": "[Sb(OH)₃(H₂O)]", "spin": "singlet", "shape": "seesaw", "donors": {"OH": 3, "H₂O": 1}, "free_energy_kJ_per_mol": 4}]}, "its_clusters_with_outer_waters": [{"hydrogen_bonds_given_to_the_outer_waters": 3, "hydrogen_bonds_taken_from_them": 4, "ωB97M-V_charge_on_them_e": -0.1, "B3LYP-D4_bonds_to_the_centre_Å": {"OH": [2.003, 2.014, 2.031]}, "ωB97M-V_chemical_potential_less_that_with_no_outer_waters_kJ_per_mol": 12.0}, {"hydrogen_bonds_given_to_the_outer_waters": 3, "hydrogen_bonds_taken_from_them": 4, "ωB97M-V_charge_on_them_e": -0.09, "B3LYP-D4_bonds_to_the_centre_Å": {"OH": [2.003, 2.004, 2.029]}, "ωB97M-V_chemical_potential_less_that_with_no_outer_waters_kJ_per_mol": 17.4}]}, {"species": "C₁₀H₁₆N₂O₈", "spin": "singlet", "the_ligands'_movable_protons_are_on": {"carboxyl O": 2, "amine N": 2}, "most_positive_proton": {"on": "O", "ωB97M-V_charge_e": 0.439, "B3LYP-D4_bond_length_Å": 0.977}, "ωB97M-V_most_negative_donor's_charge_e": -0.73, "ωB97M-V_levels_eV": {"highest filled": -10.02, "lowest empty": 0.811}, "ωB97M-V_dipole_D": 15.64, "ωB97M-V_SMD_solvation_energy_kJ_per_mol": -289.6, "B3LYP-D4_zero_point_energy_kJ_per_mol": 751.2, "symmetry_number": 1, "searched": {"relaxations by the learned potential": 1056, "constitutions ranked by DFT": 9, "forms that DFT began to relax": 18}, "other_forms": [{"form": "C₁₀H₁₆N₂O₈", "spin": "singlet", "the_ligands'_movable_protons_are_on": {"carboxyl O": 2, "amine N": 2}, "conformation": "closed by a hydrogen bond from an acidic OH to another of its oxygens", "free_energy_above_it_with_no_outer_waters_kJ_per_mol": {"ωB97M-V": 3.5, "PBE0-D3(BJ)": -7.3, "r²SCAN-D4": -4.8, "LC-ωPBE-D3(BJ)": -1.3}}], "forms_compared_with_outer_waters": {"about": "Each is from its own search, and as DFT left it. Their free energies are by ωB97M-V and the learned potential's vibrations, and are unsure by about 10 kJ/mol. ", "forms": [{"form": "C₁₀H₁₆N₂O₈", "spin": "singlet", "the_ligands'_movable_protons_are_on": {"carboxyl O": 2, "amine N": 2}, "free_energy_kJ_per_mol": 0}, {"form": "C₁₀H₁₆N₂O₈", "spin": "singlet", "the_ligands'_movable_protons_are_on": {"carboxyl O": 2, "amine N": 2}, "conformation": "closed by a hydrogen bond from an acidic OH to another of its oxygens", "free_energy_kJ_per_mol": 19}]}, "its_clusters_with_outer_waters": [{"hydrogen_bonds_given_to_the_outer_waters": 2, "hydrogen_bonds_taken_from_them": 9, "ωB97M-V_charge_on_them_e": -0.26, "ωB97M-V_chemical_potential_less_that_with_no_outer_waters_kJ_per_mol": -24.2}, {"hydrogen_bonds_given_to_the_outer_waters": 2, "hydrogen_bonds_taken_from_them": 7, "ωB97M-V_charge_on_them_e": -0.16, "ωB97M-V_chemical_potential_less_that_with_no_outer_waters_kJ_per_mol": -21.1}, {"hydrogen_bonds_given_to_the_outer_waters": 2, "hydrogen_bonds_taken_from_them": 6, "ωB97M-V_charge_on_them_e": -0.12, "ωB97M-V_chemical_potential_less_that_with_no_outer_waters_kJ_per_mol": -29.5}]}, {"species": "[Sb(C₁₀H₁₃N₂O₈)]", "spin": "singlet", "coordination_number": 5, "shape": "irregular, and nearest to square pyramidal", "bonds_to_the_centre": [{"donor": "carboxyl O of C₁₀H₁₃N₂O₈", "B3LYP-D4_lengths_Å": [2.192, 2.237, 2.242], "ωB97M-V_bond_orders": [0.43, 0.4, 0.4]}, {"donor": "amine N of C₁₀H₁₃N₂O₈", "B3LYP-D4_lengths_Å": [2.37, 2.462], "ωB97M-V_bond_orders": [0.41, 0.35]}], "ωB97M-V_charges_e": {"Sb": 1.55, "C₁₀H₁₃N₂O₈": -1.55}, "the_ligands'_movable_protons_are_on": {"carboxyl O": 1}, "most_positive_proton": {"on": "O", "ωB97M-V_charge_e": 0.438, "B3LYP-D4_bond_length_Å": 0.977}, "ωB97M-V_levels_eV": {"highest filled": -9.523, "lowest empty": 0.713}, "ωB97M-V_dipole_D": 15.8, "ωB97M-V_SMD_solvation_energy_kJ_per_mol": -207.3, "B3LYP-D4_zero_point_energy_kJ_per_mol": 657.6, "symmetry_number": 0.5, "searched": {"relaxations by the learned potential": 396, "constitutions ranked by DFT": 29, "forms that DFT began to relax": 9}, "other_forms": [{"form": "[Sb(C₁₀H₁₃N₂O₈)(H₂O)]", "spin": "singlet", "shape": "pentagonal pyramidal", "donors": {"carboxyl O of C₁₀H₁₃N₂O₈": 3, "amine N of C₁₀H₁₃N₂O₈": 2, "H₂O": 1}, "the_ligands'_movable_protons_are_on": {"carboxyl O": 1}, "free_energy_above_it_with_no_outer_waters_kJ_per_mol": {"ωB97M-V": 27.6, "PBE0-D3(BJ)": 29.7, "r²SCAN-D4": 26.3, "LC-ωPBE-D3(BJ)": 30.9}}], "B3LYP-D4_harmonic_wavenumbers_cm⁻¹": "32 48 56 61 78 83 108 120 129 138 177 184 191 219 222 235 255 283 303 342 357 376 382 432 458 463 498 516 533 559 571 589 610 636 659 678 718 735 742 846 871 915 932 933 939 970 981 983 1000 1013 1047 1080 1107 1118 1122 1178 1192 1245 1267 1277 1283 1322 1329 1334 1336 1339 1345 1362 1370 1377 1390 1409 1423 1427 1432 1446 1458 1477 1483 1666 1668 1678 1753 3065 3074 3080 3082 3089 3092 3124 3141 3144 3146 3152 3162 3686", "B3LYP-D4_atoms_Å": "Sb 0.000 0.000 0.000; O 1.499 -0.995 -1.251; C 1.554 -0.822 -2.534; O 2.466 -1.256 -3.237; C 0.445 0.002 -3.181; N -0.758 0.200 -2.334; C -1.389 1.506 -2.603; C -0.553 2.669 -2.124; O 0.376 2.564 -1.344; O -0.972 3.822 -2.623; C -1.761 -0.881 -2.549; C -1.325 -2.184 -1.914; N -1.116 -2.043 -0.442; C -2.411 -2.018 0.293; C -3.005 -0.626 0.469; O -2.173 0.359 0.391; O -4.204 -0.503 0.723; C -0.263 -3.139 0.078; C 0.429 -2.749 1.380; O 0.565 -1.480 1.586; O 0.856 -3.623 2.135; H 0.165 -0.462 -4.139; H 0.897 0.977 -3.410; H -1.610 1.622 -3.676; H -2.345 1.562 -2.062; H -2.721 -0.543 -2.143; H -1.904 -1.039 -3.629; H -0.392 -2.550 -2.357; H -2.092 -2.950 -2.097; H -2.251 -2.401 1.311; H -3.137 -2.677 -0.202; H 0.528 -3.355 -0.652; H -0.856 -4.053 0.222; H -0.450 4.560 -2.252", "its_clusters_with_outer_waters": [{"its_form_in_this_cluster": {"form": "[Sb(C₁₀H₁₃N₂O₈)]", "spin": "singlet", "shape": "octahedral", "donors": {"carboxyl O of C₁₀H₁₃N₂O₈": 4, "amine N of C₁₀H₁₃N₂O₈": 2}, "the_ligands'_movable_protons_are_on": {"carboxyl O": 1}}, "hydrogen_bonds_given_to_the_outer_waters": 1, "hydrogen_bonds_taken_from_them": 7, "ωB97M-V_charge_on_them_e": -0.17, "B3LYP-D4_bonds_to_the_centre_Å": {"carboxyl O of C₁₀H₁₃N₂O₈": [2.188, 2.242, 2.343, 2.701], "amine N of C₁₀H₁₃N₂O₈": [2.382, 2.429]}, "ωB97M-V_chemical_potential_less_that_with_no_outer_waters_kJ_per_mol": -1.8}], "the_first_cluster's_B3LYP-D4_atoms_Å": "Sb 0.000 0.000 0.000; O 1.699 -0.304 -1.345; C 1.568 -0.183 -2.630; O 2.514 -0.213 -3.414; C 0.159 0.063 -3.161; N -0.929 -0.315 -2.222; C -2.126 0.519 -2.453; C -1.971 1.922 -1.914; O -1.101 2.210 -1.094; O -2.867 2.756 -2.360; C -1.300 -1.754 -2.360; C -0.276 -2.666 -1.721; N -0.112 -2.364 -0.270; C -1.258 -2.876 0.533; C -2.327 -1.850 0.862; O -2.077 -0.625 0.568; O -3.358 -2.234 1.432; C 1.152 -2.944 0.242; C 1.549 -2.290 1.558; O 1.188 -1.072 1.711; O 2.197 -2.938 2.401; H 0.032 -0.461 -4.120; H 0.103 1.142 -3.361; H -2.381 0.548 -3.523; H -2.980 0.078 -1.919; H -2.285 -1.894 -1.899; H -1.398 -2.005 -3.426; H 0.704 -2.577 -2.203; H -0.599 -3.711 -1.838; H -0.891 -3.247 1.499; H -1.727 -3.729 0.022; H 1.957 -2.744 -0.479; H 1.054 -4.030 0.361; H -2.829 3.666 -1.865; O -5.165 -0.418 2.510; H -4.551 -1.088 2.128; H -6.053 -0.745 2.302; O -0.036 -4.651 3.495; H 0.743 -4.099 3.301; H 0.172 -5.105 4.354; O -2.137 -2.949 4.038; H -1.427 -3.596 3.810; H -2.682 -2.875 3.234; O 1.929 -3.736 6.931; H 1.897 -3.026 6.236; H 1.525 -3.340 7.718; O 0.236 -6.443 1.431; H 0.037 -5.812 2.165; H -0.162 -6.043 0.643; O -3.063 3.853 1.379; H -3.429 2.945 1.203; H -3.686 4.267 1.994; O -2.913 4.952 -1.066; H -2.961 4.628 -0.123; H -2.086 5.455 -1.128; O -4.008 1.399 0.739; H -3.274 0.765 0.597; H -4.567 0.921 1.392; O 1.912 -1.842 4.989; H 2.137 -2.230 4.115; H 1.037 -1.422 4.824; O 0.553 -5.828 5.871; H -0.249 -5.980 6.393; H 1.025 -5.084 6.329; O -0.488 -0.720 4.039; H -1.115 -1.483 4.029; H -0.025 -0.770 3.181; O 2.954 -5.606 1.718; H 2.757 -4.677 1.958; H 2.067 -5.984 1.540"}], "run_times": ["a search by a learned potential (OrbMol-v2, with a cheap continuum), with single points by B3LYP-D4 in C-PCM water in PySCF, 2 runs (3 to 10 atoms): 18 to 69 s each on 8 vCPUs (AMD EPYC).", "relaxation of the likeliest forms by B3LYP-D4 in C-PCM water, in PySCF, 3 runs (3 to 13 atoms): 17 to 179 s each on 4 vCPUs (AMD EPYC, Intel Xeon).", "a search by a learned potential (OrbMol-v2, with a cheap continuum), with single points and forces by B3LYP-D4 in C-PCM water in PySCF (13 atoms): 109 s on 8 vCPUs (AMD EPYC).", "vibrations by B3LYP-D4 in C-PCM water, in PySCF, 3 runs (3 to 10 atoms): 5 to 132 s each on 4 vCPUs (AMD EPYC).", "def2-TZVPD single points in PySCF, in four functionals in SMD water, and in ωB97M-V also in C-PCM and a vacuum, 5 runs (3 to 10 atoms): 11 to 111 s each on 4 vCPUs (AMD EPYC).", "a search for forms with more bound waters by a learned potential (OrbMol-v2, with a cheap continuum), with single points by B3LYP-D4 in C-PCM water in PySCF (13 atoms): 38 s on 8 vCPUs (AMD EPYC).", "a search of outer waters by a learned potential (OrbMol-v2, with a cheap continuum), 11 runs (43 to 72 atoms): 504 to 2,385 s each on 32 vCPUs (AMD EPYC, Intel Xeon).", "relaxation with outer waters by B3LYP-D4 in C-PCM water, in PySCF, 4 runs (43 to 46 atoms): 337 to 546 s each on 16 vCPUs (AMD EPYC, Intel Xeon).", "def2-TZVPD single points in PySCF, in three functionals in SMD water, 4 runs (43 to 46 atoms): 534 to 665 s each on 16 vCPUs (AMD EPYC, Intel Xeon).", "vibrations with outer waters by B3LYP-D4 in C-PCM water, in PySCF, 22 runs (43 to 72 atoms): 1,460 to 6,953 s each on 32 vCPUs (AMD EPYC, Intel Xeon).", "a search by a learned potential (OrbMol-v2, with a cheap continuum), with single points by B3LYP-D4 in C-PCM water in PySCF, 2 runs (36 atoms): 658 to 1,252 s each on 16 vCPUs (AMD EPYC, Intel Xeon).", "relaxation of the likeliest forms by B3LYP-D4 in C-PCM water, in PySCF, 4 runs (36 to 40 atoms): 782 to 1,522 s each on 16 vCPUs (AMD EPYC, Intel Xeon).", "def2-TZVPD single points in PySCF, in four functionals in SMD water, and in ωB97M-V also in C-PCM and a vacuum, 12 runs (34 to 37 atoms): 696 to 1,492 s each on 16 vCPUs (AMD EPYC, Intel Xeon).", "a search by a learned potential (OrbMol-v2, with a cheap continuum), with single points and forces by B3LYP-D4 in C-PCM water in PySCF, 2 runs (36 to 46 atoms): 1,677 to 2,312 s each on 16 vCPUs (AMD EPYC).", "vibrations by B3LYP-D4 in C-PCM water, in PySCF, 5 runs (34 to 37 atoms): 1,099 to 1,737 s each on 32 vCPUs (AMD EPYC, Intel Xeon).", "relaxation with outer waters by B3LYP-D4 in C-PCM water, in PySCF, 7 runs (70 to 72 atoms): 1,025 to 2,634 s each on 32 vCPUs (AMD EPYC, Intel Xeon).", "def2-TZVPD single points in PySCF, in three functionals in SMD water, 7 runs (70 to 72 atoms): 1,283 to 2,027 s each on 60 vCPUs (AMD EPYC, Intel Xeon)."]}